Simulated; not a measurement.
{"formula": "Hf2MoAl", "space_group": "P4/mmm", "property": "Bader charges", "method": {"name": "r²SCAN, with Bader's analysis of the density", "program": "our DFT code", "known_error": "In our tests on over 100 crystals, our DFT code's and VASP's mean charges of an element differed by 0.01 e in the median, and by about 0.3 e at most, in perchlorates, where our DFT code's match a calculation with all the electrons."}, "notes": ["A Bader charge is not an oxidation state: in a salt it's usually smaller, and in an alloy it also counts how the atoms share the space.", "Our own script averages the atoms' charges, and gives any maximum of the density on a bond between two like atoms of a non-metal or metalloid to those atoms.", "Electrons between the atoms, as in an electride, count as an atom's unless the density has a maximum there.", "The values leave out spin–orbit coupling."], "caution": "The crystal's structure or ground state is in some doubt; see the notes after the results.", "values": {"mean_charges_e": {"Hf": 1.02, "Mo": -1.25, "Al": -0.79}, "mean_basin_volumes_Å3": {"Hf": 16.0, "Mo": 22.1, "Al": 20.3}}, "structure": {"cell": {"a": 3.409, "c": 6.399}, "sites": [["Hf", "2g", 0, 0, 0.2374], ["Mo", "1c", 0.5, 0.5, 0], ["Al", "1d", 0.5, 0.5, 0.5]], "relaxed_in": "r²SCAN", "starting_structure": "a calculated one from the Open Quantum Materials Database"}, "ground_state": {"method": "r²SCAN", "program": "our DFT code", "energy_above_hull_meV_per_atom": 0, "magnetic_order": "none"}, "notes_on_the_results": {"notes": ["The remaining notes are on the crystal's structure and ground state.", "Learned potentials relaxed some other structures of this formula and put them higher, and DFT didn't calculate them, so one may still be lower."]}, "run_times": {"this_property": ["Our DFT code, r²SCAN single point with Bader charges (4 atoms, 2,744 k-points): 24 s on 4 vCPUs (AMD EPYC)."]}}